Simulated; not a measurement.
{"formula": "AgBr", "space_group": "Fm-3m", "property": "lattice thermal conductivity", "of": {"temperature_K": 300}, "method": {"name": "the phonons' Boltzmann equation with three-phonon, four-phonon and isotope scattering, and wave-like tunnelling between branches, on forces from r²SCAN", "program": "The DFT code, phono3py 4.13 and FourPhonon 1.3, with our own scripts for the force constants", "known_error": "In our tests near 300 K, some in PBEsol, crystals that were too anharmonic for this method or had imaginary modes came out at 0.3 to 4 times the measured value."}, "notes": ["Wavevectors q are in the reciprocal axes of the conventional cell.", "The remaining notes are on the crystal's structure and ground state.", "r²SCAN puts Cu's and Ag's filled d levels too high, so such a compound's gap is typically 1 to 2 eV too narrow, and can close."], "caution": "Some of these results are doubtful; see the notes after them.", "structure": {"cell": {"a": 5.786}, "sites": [["Ag", "4a", 0, 0, 0], ["Br", "4b", 0.5, 0.5, 0.5]], "relaxed_in": "r²SCAN", "starting_structure": "a measured one from the Crystallography Open Database"}, "values": {"conductivity_W_per_m_K": null}, "measured": ["The measured thermal conductivity of the lattice is 1.1 W/(m K), at room temperature (quoted by Knoop, thesis, 2022).", "Defects scatter too, so a real sample's value tends to lie below a perfect crystal's."], "ground_state": {"method": "r²SCAN", "program": "dft", "energy_above_hull_meV_per_atom": 0, "magnetic_order": "none"}, "notes_on_the_results": {"notes": ["The conductivity isn't settled, since in displacements as large as thermal motion's at 300 K the cubic forces are 37.1% of the harmonic ones, and we trust force constants of the lattice at rest only up to 30%. The fitted force constants give no imaginary phonon.", "Its phonons' widths are on average 24.2% of their frequencies, counting none as over 100%, where we trust this perturbation theory only up to 8%. The solution itself came to 0.64 W/(m K), as a mean over directions. That and the figures below may be far off, and count as no values. In our tests, crystals that were too anharmonic mostly came out at 0.4 to 0.9 times their measured conductivities, but CuI at 4 times. The force constants were fitted to the forces in 72 randomly displaced supercells, with Born charges found by perturbation theory with r²SCAN.", "The heat capacity is 1.69 MJ/(m³ K). In displacements as large as classical thermal motion's, the cubic forces are 37% of the harmonic ones. The strongest bonds set that figure, which says little of a loosely held atom. Over all the modes, most of which carry little heat, the phonons' widths are on average 24.2% of their frequencies. Four-phonon collisions make 23% of the scattering of those that carry the heat.", "Half of the heat is carried by phonons below 39 cm⁻¹, and nine tenths below 87, in a spectrum that reaches 130. Half is carried by free paths of over 1.5 nm, in modes that hold 6.6% of the heat capacity. Half is carried by phonons that are faster than 1.5 km/s, and half by those that live longer than 0.97 ps. These medians follow whichever modes still carry the heat, so more scattering can raise them.", "By frequency, in steps of 10 cm⁻¹ from zero, the shares of the heat are 5, 16, 14, 15, 11, 9, 11, 5, 4 and 4%, with 4% above 100. By branch, counted from the lowest at each wavevector, they are 21, 26, 36, 7, 8 and 1%.", "These are the 8 modes with the largest shares of the heat on this mesh of 9,261 wavevectors, each with its number of equivalent wavevectors, its frequency, speed and lifetime, and their joint share: branch 3 at q = (1/21, 1/21, 1/21), ×8, 14 cm⁻¹, 2.9 km/s, 23 ps, 5.7%; branch 3 at q = (2/21, 2/21, 0), ×12, 23 cm⁻¹, 2.9 km/s, 6.0 ps, 1.7%; branch 3 at q = (1/7, 1/21, 1/21), ×24, 28 cm⁻¹, 3.0 km/s, 3.1 ps, 1.7%; branch 3 at q = (2/21, 0, 0), ×6, 18 cm⁻¹, 3.2 km/s, 6.9 ps, 1.4%; branch 1 at q = (2/21, 0, 0), ×6, 6 cm⁻¹, 1.1 km/s, 54 ps, 1.2%; branch 2 at q = (2/21, 0, 0), ×6, 6 cm⁻¹, 1.1 km/s, 54 ps, 1.2%; branch 3 at q = (1/7, 1/7, 1/21), ×24, 35 cm⁻¹, 2.7 km/s, 2.7 ps, 1.1%; branch 3 at q = (2/21, 2/21, 2/21), ×8, 27 cm⁻¹, 2.8 km/s, 6.5 ps, 1.0%. The modes nearest Γ also stand for the longer waves that the mesh misses, so their shares, and those of the lowest frequencies, depend on the mesh. The four-phonon rates are sampled at random, so the lifetime and share of a mode that is scattered mostly that way can be far off.", "It would be 24% higher without four-phonon scattering, the same with one isotope of each element, and 1% lower by relaxation times, which treat every collision as resisting the flow. Tunnelling between modes gives 28% of it, or 0.18 W/(m K), which is left out of the shares of the heat above. Our own correction for the longest sound waves, which phono3py's mesh samples poorly, gives 4% of the conductivity. In grains of 100 nm, whose walls scatter every phonon, it is 0.60 W/(m K), or 94% as much. Of the heat in those grains, tunnelling aside, half is carried below 43 cm⁻¹ and nine tenths below 88, and the lowest three branches carry 83%. Tunnelling isn't calculated again for the mean values without four-phonon scattering, with one isotope of each element and in grains, but is held at 0.18 W/(m K).", "By the fitted force constants, the lowest optical mode at Γ is 83 cm⁻¹, with 57% of its kinetic energy on Br and 43% on Ag; and the lowest mode of the waves that double the cell, at X, is 30 cm⁻¹, moving the atoms mostly across the wavevector, with 75% of its kinetic energy on Ag and 25% on Br. Under 40 cm⁻¹ the fit can be off by tens of cm⁻¹, and can hide a weak instability.", "At 300 K its phonons are strongly damped. Heat then also shifts their frequencies, which is left out, and can change the value by a third or more.", "A separate calculation of its harmonic spectrum, by frozen waves, found no imaginary mode at its own wavevectors."]}, "run_times": {"this_property": ["Drawing of randomly displaced supercells: 1 s on 4 vCPUs (AMD EPYC).", "r²SCAN single point, 62 runs: from 10 s (18 atoms, 16 k-points) to 31 s (28 atoms, 12 k-points) on 4 vCPUs, summing to 19 min.", "r²SCAN single point, 14 runs: from 11 s (32 atoms, 12 k-points) to 20 s (30 atoms, 3×3×3 k-mesh) on 16 vCPUs (AMD EPYC), summing to 3.5 min.", "r²SCAN DFPT permittivity and Born charges with their ground state (2 atoms, 6×6×6 k-mesh, further k-points of its own for the field's response): 9 s on 4 vCPUs (AMD EPYC).", "phono3py and FourPhonon, phonon Boltzmann transport with three-phonon scattering and randomly sampled four-phonon processes, after a fit of force constants to given forces (2 atoms, 9,261 three-phonon q-points): 85 s on 16 vCPUs (AMD EPYC).", "Together these used 2.6 vCPU-hours."]}}